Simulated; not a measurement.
{"fragment": "SiF3", "formula": "SiF3", "face": "NiSi(010)", "about": "Part of a network of reactions for the thermal atomic layer deposition of NiSi on itself. The slab was cut from the crystal at rev-vdW-DF2's lattice (a = 5.156, b = 3.364, c = 5.600 Å), and is 6.7 Å thick, with its lowest 40% of atoms held and Ni and Si outermost. In rev-vdW-DF2 its surface energy is 16% above that of the lowest face that was tried, (111), at chemical potentials midway between those of the film's equilibria with its two neighbouring solids. In rev-vdW-DF2's tests of this slab with Cl, CO and an adatom, a finer k-mesh than the energies' moved an energy of adsorption by up to 0.01 eV (0.9%), a wider cell (where the site was the same) by 0.05 eV (3.9%), and more held layers by 0.03 eV (2.3%), where the percentages are of those energies' mean size. Large adsorbates in the wide cell also shift the top atoms sideways, by up to 0.5 Å, which those tests don't cover. ", "method": "Plane-wave PAW DFT. rev-vdW-DF2 made the structures and vibrations, from starts that learned potentials proposed, and r²SCAN+rVV10, optB88-vdW and RPBE are single points on those structures. optB88-vdW is close kin to rev-vdW-DF2, so their agreement shows little, and RPBE has no dispersion, so it binds large fragments too weakly. A star marks what is adsorbed. Each fragment is alone in its cell on a clean face, where a film that grows is crowded and rough. Energies are electronic, with no zero-point energy unless they say so. The slab is Ni40Si40, with its lowest 32 atoms held, in a cell of 1.16 nm² by 22.5 Å, with a dipole correction. Its k-mesh is 2×2 shifted for structures and 3×3 shifted for energies, which are extrapolated from a Gaussian smearing of 0.2 eV. Each energy had a search for lower electronic states. rev-vdW-DF2's also tested for a magnet, and the other methods have spin only where it found one. Free molecules and solids were relaxed in rev-vdW-DF2 too, in cells and meshes of their own, and each method has one cutoff for them and the slab. Atoms count as bonded within 1.22 times the sum of their covalent radii plus 0.1 Å, and hollows of different stacking aren't told apart. Wavenumbers are with the slab held still, so by the reduced mass the stretch of a bond to one of its atoms is too low, by up to about half where that atom is much the lighter.", "search": "The learned potential PET-MAD relaxed 112 starts, which were made by docking it at random sites. It then tried 64 changes to the lowest. Another learned potential relaxed 144 more starts. DFT relaxed 5 of the proposed structures.", "known_errors": ["Against 9 binding energies of H, O and small molecules on Ru, Rh and Ir, derived from measurements, the mean absolute error was 0.33 eV (29% of the mean size) in rev-vdW-DF2, 0.49 (43%) in r²SCAN+rVV10, 0.33 (29%) in optB88-vdW and 0.29 (25%) in RPBE. In rev-vdW-DF2, all of them were too strong. RPBE's error is mostly that of NH₃ and two alkanes, which it binds too weakly or not at all. In rev-vdW-DF2, 7 differences between them of over 0.2 eV (0.61 on average) were 25% off, and 100% had the right sign. So rev-vdW-DF2 missed our pass mark (0.2 eV and 25%, with differences under 50% off and 85% right in sign). Trends between faces are barely tested. No measured case had a halogen, a precursor or a large ligand, or was on Mo or a compound.", "A random 75 early fragments were searched again, about three times as hard and from another seed. In rev-vdW-DF2 that found a state over 0.1 eV lower (3% of a mean formation energy) in 6 of them, by at most 0.8 eV. The larger ones among them had had about 50 to 65 starts on PET-MAD, where later ones have 112."], "first_starts_that_became_something_else_on_PET-MAD": {"SiF2* + F*": 4, "SiF* + 2 F*": 1}, "formation_energy_eV": {"reaction": "3 HF(g) + SiH4(g) → SiF3* + 3.5 H2(g)", "rev-vdW-DF2": -4.53, "r²SCAN+rVV10": -4.94, "optB88-vdW": -4.72, "RPBE": -3.7, "range": "1.24 eV, 28% of their mean size (0.41 eV without RPBE)", "signs": "agree"}, "in_rev-vdW-DF2": {"bonded": "Si to 1 Si", "bonds_to_the_slab_Å": {"Si2–Si(s)": [2.34]}, "own_bonds_Å": {"F1–Si2": 1.61, "Si2–F3": 1.6, "Si2–F4": 1.6}, "bader_charge_e": -0.35, "bader_charges_e": {"F1": -0.87, "Si2": 2.22, "F3": -0.85, "F4": -0.86}, "work_function_eV": {"clean": 5.01, "with_it": 5.45}, "largest_move_of_a_slab_atom_Å": 0.1, "wavenumbers_cm-1": "29 39 44 144 148 160 286 296 429 779 873 891", "poses_and_their_eV_above_it_on_the_structures_mesh": [["Si to 1 Si", 0.0], ["Si to 1 Ni; F to 1 Si", 0.16], ["F to 1 Si; Si to 1 Ni", 0.16]], "structure_Å": "F1 0.00 0.00 2.49; Si2 1.57 -0.24 2.25; F3 2.32 0.76 3.24; F4 1.88 -1.72 2.78; Si(s) 2.32 0.08 0.05"}, "run_times": ["a search for a fragment's poses with the learned potential PET-MAD (84 atoms): 394 s on 16 vCPUs (AMD EPYC).", "relaxations with a learned potential, and not DFT (84 atoms): 20 s on one shared H100.", "rev-vdW-DF2 relaxation of a slab, 6 runs (80 to 84 atoms): 40 to 117 s each on 16 vCPUs (AMD EPYC, Intel Xeon).", "rev-vdW-DF2 single point on a slab, with a search for lower electronic states, 3 runs (80 to 84 atoms): 25 to 288 s each on 16 vCPUs (AMD EPYC, Intel Xeon).", "r²SCAN+rVV10 single point on a slab, with a search for lower electronic states, 2 runs (80 to 84 atoms): 243 to 791 s each on 16 vCPUs (Intel Xeon).", "optB88-vdW single point on a slab, with a search for lower electronic states, 2 runs (80 to 84 atoms): 48 to 88 s each on 16 vCPUs (Intel Xeon).", "RPBE single point on a slab, with a search for lower electronic states, 2 runs (80 to 84 atoms): 28 to 36 s each on 16 vCPUs (AMD EPYC).", "rev-vdW-DF2 force constants of an adsorbate by finite differences in the DFT code (84 atoms): 327 s on 16 vCPUs (Intel Xeon)."]}